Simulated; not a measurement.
{"reaction": "[Ru(NH₃)₂(H₂O)₄]⁴⁺ + e⁻ ⇌ [Ru(NH₃)₂(H₂O)₄]³⁺", "what": "Reduction of Ru(IV) with 2 × ammonia, at a net charge of +4, to Ru(III), with no proton", "ligand": {"name": "ammonia", "as_a_neutral_molecule": "NH₃", "SMILES_without_its_movable_protons,_and_with_its_donors_numbered": "[NH3:1]"}, "about": "An equilibrium in water at 25 °C and infinite dilution, of the sort that decides what wet etches, cleans and polishes dissolve and keep in solution. A complex here has one central atom, and is given in its lowest form found, with whatever number of bound waters that has. Ions and ligands are crossed to fill series, so many of these species would really precipitate, polymerise or react further, or form too slowly to be seen, and none of that is considered.", "series": ["Reduction of M(IV) with 2 × ammonia, at a net charge of +4, to M(III), with no proton", "Reduction of Ru(IV) with 2 × L, at a net charge of +4, to Ru(III), with no proton", "Reduction of Ru(IV) with n × ammonia, at a net charge of +4, to Ru(III), with no proton", "Reduction of Ru(IV) with 2 × ammonia, at a net charge of q, to Ru(III), with no proton"], "method": {"solvent": "There are two models of the water, both inside a continuum. The fuller one gives each solute 12 explicit outer waters, beyond any that are bound to its centre. The other has no outer waters. The continuum has no hydrogen bonds, and hydrates small or highly charged ions too weakly, so without outer waters a reaction that neutralises charge is often too favourable by many powers of ten.", "structures": "The learned potential OrbMol-v2, with a cheap continuum and corrections from DFT, searched the number of bound waters, the donors, the protons' places, the shape and the conformation. The lowest forms were then relaxed in B3LYP-D4 by PySCF, in C-PCM water with SMD's radii, with def2-SVP on H to F, def2-TZVP on heavier atoms (less the main groups' f functions), and diffuse functions on N, chalcogens and halogens. They were ranked by their free energy in ωB97M-V, the main method, less 8 kJ/mol for each bound water, which is our estimate of its gain from outer waters. The lowest was given outer waters, as were any close second and any likely form with one or two more bound waters, which may last only among outer ones. The lowest of those was then taken, by that method and the potential's vibrations, or by DFT's own where those were in doubt. It's used in every method. The model with no outer waters uses the form from which that cluster was begun, which needn't be its own lowest. Except under its clusters, a species is described below as it is with no outer waters.", "outer_waters": "The learned potential searched about 250 arrangements of the outer waters on that form, and B3LYP-D4 relaxed the whole of the likeliest cluster in which the solute keeps its protons and ligands. Its vibrations are from one-sided differences of DFT's forces, less the potential's estimate of their anharmonic error. A solute X has the chemical potential of X(H₂O)₁₂, less that of (H₂O)₁₂ at a twelfth of the liquid's concentration. One minimum so stands for the liquid's many arrangements. Bound waters may come off as it relaxes, which leaves more than 12 outer ones, and those further ones are subtracted at water's own chemical potential. The solute's conformation isn't searched again among the waters, so it may keep an inner hydrogen bond that they would really open. A free ligand, or an ion with only water's ligands, usually has the mean of two or three independent searches. Any CCSD(T) value with outer waters is ωB97M-V's, plus what CCSD(T) changes in the reaction without them, in which each proton is for this counted as H₃O⁺ less H₂O. There is none if a species has another form among the waters.", "free_energies": "All methods share the terms for nuclear motion: a rigid rotor with B3LYP-D4's unscaled harmonic vibrations, from differences of its forces, with Grimme's free-rotor entropy for modes under about 100 cm⁻¹. Small imaginary wavenumbers, which waters' nearly free turns often give, count as real. The terms include the spin's multiplicity and the symmetry number, which for a complex and its clusters is that of its donors on the nearest ideal polyhedron, halved if it's chiral and its ligand isn't. A linear complex has the whole molecule's, if that is larger. Other forms, conformers and orbital degeneracy aren't counted. Solutes are at 1 mol/L, and water is the pure liquid.", "energies": "Final energies are single points by PySCF, in the def2-TZVPD basis with density fitting, in SMD's continuum of water at 25 °C, with SMD18's radii for Br and I and at least 2 Å for each metal. Elements past Kr have def2's scalar-relativistic core potentials, and there is no other relativity, no spin–orbit coupling and no counterpoise correction. The second continuum is C-PCM, with 1.2 times the van der Waals radii (1.32 Å for H, and at least 2.4 Å for metals) and no surface tensions. The values in a vacuum are on the same structures. There most ions with two or more negative charges don't bind their last electrons, which only the basis holds in. Open shells are unrestricted. Several fillings of the centre's open shell were tried where its levels lie close.", "water": "With outer waters, a water molecule's chemical potential is the step from (H₂O)₁₂ to (H₂O)₁₃, by the means of about 16 searches of each. Without them, it's that of one molecule in the continuum, at 55.34 mol/L.", "protons": "With outer waters, the proton's chemical potential is calculated, as the step from (H₂O)₁₂ to H⁺(H₂O)₁₂. Without them it isn't calculated: its hydration free energy is −1112.5 kJ/mol, which Tissandier and colleagues derived from measurements (as given by Kelly, Cramer and Truhlar, J. Phys. Chem. B 111, 408).", "electrons": "The electron is at the standard hydrogen electrode, with H₂ gas at 1 bar calculated in the same method.", "properties": "Charges, spins and Wiberg's bond orders are of ωB97M-V's orbitals in SMD, in intrinsic atomic orbitals that are built on the free atoms' Hartree–Fock orbitals. The frontier levels are that calculation's too, where the lowest empty one is often a diffuse state, and the dipole is about the centre of mass.", "tests": "Of 464 species that were searched again with twice the starts, 13 came out over 14 kJ/mol lower with outer waters, which is 2.5 powers of ten in a constant, and 13 as much higher. The largest fall was 25 kJ/mol. Of 925 searches of outer waters on ions that had several, 1 ended over 25 kJ/mol above their middle one, or the lower of two. Such a stray is left out, but wouldn't be noticed in a complex with a ligand, which nearly always has only one. In 189 reactions with no outer waters, ωB97M-V/def2-QZVPPD was 2.9 kJ/mol from the main method on average (4.2% of their free energies' mean size). In 189 reactions with no outer waters, ωB97M-V by Psi4 was 0.9 kJ/mol from the main method on average (1.3% of their free energies' mean size).", "runs": "The runs below include those on rival forms, whose warnings needn't apply to the forms that are used."}, "results": [{"model": "with 12 outer waters", "equation": "[Ru(NH₃)₂(H₂O)₄]⁴⁺ + e⁻ ⇌ [Ru(NH₃)₂(H₂O)₄]³⁺", "known_error": "Against 76 potentials that were measured, or follow from measured constants, ωB97M-V's values with 12 outer waters were 0.20 V off on average (34% of their mean size), with a mean error of +0.12. The other methods' average misses were: PBE0-D3(BJ) 0.19, r²SCAN-D4 0.31, CCSD(T) 0.08 (on 12). Between like-charged cases that differ only in the ion or the ligand, the 104 changes were off by 35% of their measured mean size, and 96% of the 83 of 0.2 V or more had the right sign. Within one oxidation state, the 46 changes were off by 14% of their measured mean size, and 100% of the 35 of 0.2 V or more had the right sign. The check of ωB97M-V, whose marks were 0.3 V, 50% and 85%, was passed. For the 5 with this ligand, the mean error was +0.09, with a standard deviation of 0.03. Too few have this case's charges or this ion to give an error for those.", "scatter": "Independent searches of one solute's outer waters scatter by about 6 kJ/mol, which here is a standard deviation of about 0.08 in the value.", "standard potential against the hydrogen electrode, in V": {"ωB97M-V": 2.12, "PBE0-D3(BJ)": 1.81, "r²SCAN-D4": 1.35}, "agreement": "The 3 methods agree in sign, and span 0.77, or 36% of ωB97M-V's value. They share the structures and the model of the water, whose errors aren't in that spread."}, {"model": "with no outer waters", "equation": "[Ru(NH₃)₂(H₂O)₄]⁴⁺ + e⁻ ⇌ [Ru(NH₃)₂(H₂O)₄]³⁺", "known_error": "Against 76 potentials that were measured, or follow from measured constants, ωB97M-V's values with no outer waters were 0.47 V off on average (83% of their mean size), with a mean error of +0.43. The other methods' average misses were: PBE0-D3(BJ) 0.36, r²SCAN-D4 0.27, LC-ωPBE-D3(BJ) 0.44, CCSD(T) 0.29 (on 12). Between like-charged cases that differ only in the ion or the ligand, the 104 changes were off by 29% of their measured mean size, and 99% of the 83 of 0.2 V or more had the right sign. Within one oxidation state, the 46 changes were off by 18% of their measured mean size, and 100% of the 35 of 0.2 V or more had the right sign. The check of ωB97M-V, whose marks were 0.3 V, 50% and 85%, was missed. For the 5 with this ligand, the mean error was +0.44, with a standard deviation of 0.12. Too few have this case's charges or this ion to give an error for those.", "standard potential against the hydrogen electrode, in V": {"ωB97M-V": 3.06, "PBE0-D3(BJ)": 2.64, "r²SCAN-D4": 2.24, "LC-ωPBE-D3(BJ)": 2.78}, "agreement": "The 4 methods agree in sign, and span 0.82, or 27% of ωB97M-V's value. They share the structures and the model of the water, whose errors aren't in that spread.", "in_another_continuum": {"ωB97M-V in C-PCM": 3.76}}], "free_energy's_parts_kJ_per_mol, with H₂ as the reductant": {"ωB97M-V energy in a vacuum": -652.2, "ωB97M-V SMD solvation": 1480.4, "the protons' cited hydration": -1112.5, "B3LYP-D4 nuclear motion, with spin and symmetry": -10.7, "total with no outer waters": -295.0, "ωB97M-V change to the model with outer waters": 90.8, "total with 12 outer waters": -204.1}, "species": [{"species": "[Ru(NH₃)₂(H₂O)₄]⁴⁺", "spin": "triplet", "spins_tried": ["triplet", "singlet"], "ωB97M-V_⟨S²⟩": 2.01, "coordination_number": 6, "shape": "octahedral", "opposite_each_other": ["H₂O and H₂O", "H₂O and NH₃", "H₂O and NH₃"], "bonds_to_the_centre": [{"donor": "NH₃", "B3LYP-D4_lengths_Å": [2.051, 2.052], "ωB97M-V_bond_orders": [0.55, 0.55]}, {"donor": "H₂O", "B3LYP-D4_lengths_Å": [1.976, 1.976, 2.022, 2.027], "ωB97M-V_bond_orders": [0.51, 0.5, 0.41, 0.41]}], "ωB97M-V_charges_e": {"Ru": 1.77, "NH₃, on average": 0.45, "H₂O, on average": 0.33}, "ωB97M-V_spin_on_the_centre": 1.79, "most_positive_proton": {"on": "O", "ωB97M-V_charge_e": 0.482, "B3LYP-D4_bond_length_Å": 0.978}, "ωB97M-V_levels_eV": {"highest filled": -12.992, "lowest empty": -3.888}, "ωB97M-V_dipole_D": 1.61, "ωB97M-V_SMD_solvation_energy_kJ_per_mol": -3391.3, "B3LYP-D4_zero_point_energy_kJ_per_mol": 474.3, "symmetry_number": 2, "searched": {"relaxations by the learned potential": 352, "constitutions ranked by DFT": 12, "forms that DFT began to relax": 13}, "other_forms": [{"form": "[Ru(NH₃)₂(H₂O)₅]⁴⁺", "spin": "singlet", "shape": "capped trigonal prismatic", "donors": {"NH₃": 2, "H₂O": 5}, "free_energy_above_it_with_no_outer_waters_kJ_per_mol": {"ωB97M-V": 32.2, "PBE0-D3(BJ)": 55.4, "r²SCAN-D4": 55.4, "LC-ωPBE-D3(BJ)": 61.7}}], "B3LYP-D4_harmonic_wavenumbers_cm⁻¹": "70 127 135 150 161 170 190 197 210 222 224 231 248 263 268 288 291 333 382 489 497 521 532 533 556 771 784 805 821 832 842 850 886 1329 1338 1541 1546 1548 1554 1567 1580 1589 1601 3383 3390 3490 3492 3497 3499 3619 3633 3641 3654 3719 3724 3738 3739", "B3LYP-D4_atoms_Å": "Ru 0.000 0.000 0.000; N -1.218 0.283 -1.626; H -2.124 0.694 -1.360; H -1.396 -0.594 -2.133; H -0.759 0.935 -2.278; N -1.442 -1.261 0.735; H -2.345 -0.785 0.868; H -1.591 -2.075 0.122; H -1.138 -1.614 1.654; O 1.347 1.256 -0.834; O 1.124 -0.359 1.648; O -0.840 1.536 0.915; O 0.877 -1.524 -0.901; H -0.975 1.557 1.884; H 1.469 2.165 -0.495; H 1.201 -2.304 -0.407; H 1.921 -0.920 1.590; H -0.817 2.443 0.548; H 1.259 0.337 2.322; H 1.364 -1.424 -1.744; H 2.189 0.924 -1.203", "its_clusters_with_outer_waters": [{"hydrogen_bonds_given_to_the_outer_waters": 13, "hydrogen_bonds_taken_from_them": 0, "ωB97M-V_charge_on_them_e": 1.18, "B3LYP-D4_bonds_to_the_centre_Å": {"NH₃": [2.066, 2.071], "H₂O": [1.966, 1.982, 1.992, 2.048]}, "ωB97M-V_chemical_potential_less_that_with_no_outer_waters_kJ_per_mol": -154.9}], "the_first_cluster's_B3LYP-D4_atoms_Å": "Ru 0.000 0.000 0.000; N -1.294 0.105 -1.613; H -2.178 0.602 -1.398; H -1.549 -0.850 -1.915; H -0.839 0.583 -2.399; N -1.392 -1.243 0.886; H -2.068 -0.726 1.459; H -1.914 -1.772 0.165; H -0.917 -1.949 1.478; O 1.334 1.217 -0.967; O 1.191 -0.218 1.569; O -0.877 1.563 0.810; O 0.872 -1.550 -0.898; H -1.821 1.470 1.188; H 1.700 2.046 -0.506; H 0.607 -2.532 -0.767; H 2.193 -0.365 1.414; H -0.364 2.361 1.231; H 1.061 0.394 2.402; H 1.825 -1.426 -1.180; H 2.115 0.723 -1.332; O -3.273 1.109 1.568; H -3.710 1.152 0.681; H -3.729 1.751 2.133; O 0.869 1.294 3.567; H 0.754 2.183 3.149; H 1.670 1.354 4.110; O 0.398 3.413 1.945; H 1.174 3.571 1.355; H -0.065 4.278 2.096; O -3.993 1.124 -1.046; H -4.285 1.968 -1.425; H -4.639 0.471 -1.361; O 2.440 3.246 0.203; H 2.738 3.953 -0.392; H 3.246 2.910 0.671; O 3.722 -0.424 1.184; H 4.092 0.474 1.390; H 4.197 -1.056 1.746; O 0.094 -3.943 -0.483; H 0.673 -4.665 -0.772; H 0.070 -3.969 0.507; O 3.228 -0.632 -1.462; H 3.668 -0.630 -0.579; H 3.890 -0.864 -2.131; O 4.525 2.142 1.578; H 4.543 2.431 2.506; H 5.412 2.342 1.236; O -0.044 -3.494 2.191; H 0.811 -3.325 2.619; H -0.517 -4.088 2.796; O -2.172 -2.681 -1.542; H -2.967 -3.182 -1.775; H -1.489 -3.345 -1.312; O -0.860 5.772 2.394; H -1.648 5.905 1.843; H -1.182 5.855 3.306"}, {"species": "[Ru(NH₃)₂(H₂O)₄]³⁺", "spin": "doublet", "spins_tried": ["doublet"], "ωB97M-V_⟨S²⟩": 0.754, "coordination_number": 6, "shape": "octahedral", "opposite_each_other": ["H₂O and H₂O", "H₂O and NH₃", "H₂O and NH₃"], "bonds_to_the_centre": [{"donor": "NH₃", "B3LYP-D4_lengths_Å": [2.069, 2.07], "ωB97M-V_bond_orders": [0.5, 0.5]}, {"donor": "H₂O", "B3LYP-D4_lengths_Å": [2.03, 2.03, 2.115, 2.116], "ωB97M-V_bond_orders": [0.41, 0.41, 0.3, 0.3]}], "ωB97M-V_charges_e": {"Ru": 1.37, "NH₃, on average": 0.35, "H₂O, on average": 0.23}, "ωB97M-V_spin_on_the_centre": 0.96, "most_positive_proton": {"on": "O", "ωB97M-V_charge_e": 0.458, "B3LYP-D4_bond_length_Å": 0.974}, "ωB97M-V_levels_eV": {"highest filled": -10.529, "lowest empty": -1.601}, "ωB97M-V_dipole_D": 3.51, "ωB97M-V_SMD_solvation_energy_kJ_per_mol": -1910.9, "B3LYP-D4_zero_point_energy_kJ_per_mol": 479.2, "symmetry_number": 2, "searched": {"relaxations by the learned potential": 528, "constitutions ranked by DFT": 8, "forms that DFT began to relax": 14}, "B3LYP-D4_harmonic_wavenumbers_cm⁻¹": "76 95 128 141 149 157 164 182 200 205 223 234 239 274 287 382 391 400 417 482 495 500 504 522 547 739 759 774 786 815 824 845 850 1325 1334 1575 1580 1582 1585 1596 1598 1630 1651 3421 3423 3522 3523 3527 3529 3689 3695 3713 3716 3770 3772 3787 3788", "B3LYP-D4_atoms_Å": "Ru 0.000 0.000 0.000; N -0.209 1.081 -1.753; H 0.674 1.509 -2.055; H -0.540 0.496 -2.528; H -0.888 1.844 -1.650; N -2.024 -0.423 0.071; H -2.591 0.433 0.090; H -2.283 -0.969 0.900; H -2.332 -0.960 -0.749; O 0.298 -1.690 -1.085; O 2.065 0.457 -0.029; O 0.234 -1.066 1.812; O -0.325 1.694 1.070; H 0.148 -2.551 -0.653; H 2.614 -0.027 0.612; H -0.277 -1.889 1.912; H -0.601 1.604 2.000; H 0.338 2.407 1.019; H 1.101 -1.761 -1.632; H 2.527 0.394 -0.884; H 1.152 -1.292 2.044", "its_clusters_with_outer_waters": [{"hydrogen_bonds_given_to_the_outer_waters": 12, "hydrogen_bonds_taken_from_them": 1, "ωB97M-V_charge_on_them_e": 0.76, "B3LYP-D4_bonds_to_the_centre_Å": {"NH₃": [2.076, 2.085], "H₂O": [2.017, 2.029, 2.074, 2.164]}, "ωB97M-V_chemical_potential_less_that_with_no_outer_waters_kJ_per_mol": -71.1}], "the_first_cluster's_B3LYP-D4_atoms_Å": "Ru 0.000 0.000 0.000; N 0.139 1.024 -1.811; H 0.364 2.014 -1.671; H 0.859 0.651 -2.441; H -0.750 0.976 -2.326; N -2.044 0.353 0.069; H -2.473 0.278 -0.866; H -2.236 1.298 0.416; H -2.523 -0.299 0.697; O -0.405 -1.713 -1.008; O 2.026 -0.447 0.021; O -0.164 -1.066 1.876; O 0.303 1.735 0.984; H -0.465 -2.522 -0.434; H 2.391 -0.431 0.934; H -0.329 -2.031 1.696; H 0.482 1.750 1.966; H 0.802 2.474 0.514; H 0.102 -1.923 -1.860; H 2.701 -0.048 -0.601; H 0.703 -1.016 2.337; O 4.460 1.604 2.159; H 3.792 0.903 2.320; H 5.317 1.155 2.223; O 3.872 0.544 -1.593; H 4.697 0.040 -1.524; H 4.065 1.437 -1.203; O 4.143 2.838 -0.224; H 4.852 3.486 -0.358; H 4.298 2.432 0.672; O 2.402 -0.298 2.768; H 1.898 0.410 3.241; H 2.806 -0.855 3.451; O 0.854 -2.222 -3.219; H 1.438 -1.454 -3.447; H 1.447 -2.983 -3.132; O 1.567 -5.203 1.189; H 2.085 -5.018 1.989; H 2.201 -5.106 0.461; O 0.696 1.630 3.607; H -0.185 1.253 3.862; H 0.825 2.438 4.126; O -1.680 0.351 3.742; H -1.916 -0.185 4.515; H -1.296 -0.281 3.095; O -0.547 -3.538 0.929; H -1.353 -4.050 1.094; H 0.216 -4.167 1.032; O 1.529 3.523 -0.443; H 1.382 4.448 -0.195; H 2.506 3.373 -0.371; O -2.605 0.273 -2.834; H -2.601 -0.618 -3.217; H -3.295 0.748 -3.321; O 2.283 0.015 -3.729; H 2.974 0.252 -3.065; H 2.642 0.244 -4.599"}], "run_times": ["a search by a learned potential (OrbMol-v2, with a cheap continuum), with single points and forces by B3LYP-D4 in C-PCM water in PySCF, 3 runs (21 to 24 atoms): 267 to 482 s each on 8 vCPUs (AMD EPYC, Intel Xeon).", "relaxation of the likeliest forms by B3LYP-D4 in C-PCM water, in PySCF, 4 runs (21 to 24 atoms): 314 to 1,263 s each on 8 vCPUs (AMD EPYC, Intel Xeon).", "a search by a learned potential (OrbMol-v2, with a cheap continuum), with single points by B3LYP-D4 in C-PCM water in PySCF, 3 runs (3 to 21 atoms): 18 to 225 s each on 8 vCPUs (AMD EPYC, Intel Xeon).", "relaxation of the likeliest forms by B3LYP-D4 in C-PCM water, in PySCF (3 atoms): 17 s on 4 vCPUs (AMD EPYC).", "vibrations by B3LYP-D4 in C-PCM water, in PySCF, 2 runs (2 to 3 atoms): 5 to 7 s each on 4 vCPUs (AMD EPYC).", "def2-TZVPD single points in PySCF, in four functionals in SMD water, and in ωB97M-V also in C-PCM and a vacuum, 8 runs (2 to 24 atoms): 5 to 922 s each on 4 vCPUs (AMD EPYC, Intel Xeon).", "vibrations by B3LYP-D4 in C-PCM water, in PySCF, 3 runs (21 to 24 atoms): 488 to 766 s each on 16 vCPUs (AMD EPYC, Intel Xeon).", "a search of outer waters by a learned potential (OrbMol-v2, with a cheap continuum), 2 runs (57 atoms): 517 to 1,312 s each on 32 vCPUs (AMD EPYC, Intel Xeon).", "relaxation with outer waters by B3LYP-D4 in C-PCM water, in PySCF, 2 runs (57 atoms): 1,275 to 1,764 s each on 16 vCPUs (AMD EPYC).", "vibrations with outer waters by B3LYP-D4 in C-PCM water, in PySCF, 6 runs (57 atoms): 1,898 to 3,817 s each on 32 vCPUs (AMD EPYC, Intel Xeon).", "def2-TZVPD single points in PySCF, in three functionals in SMD water, 2 runs (57 atoms): 1,437 to 1,636 s each on 16 vCPUs (AMD EPYC).", "relaxation by B3LYP-D4 in C-PCM water, in PySCF (2 atoms): 17 s on 4 vCPUs (AMD EPYC)."]}